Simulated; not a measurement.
{"formula": "PtAgZn4", "space_group": "C2/m", "property": "electric field gradients and quadrupole couplings", "method": {"name": "r²SCAN", "program": "dft", "known_error": "These runs use's own PAW data, which differ from the ground state's."}, "notes": ["The gradients are for atoms at rest. Vzz is the tensor's principal value of largest size. A coupling is the size of eQVzz/h, for the isotope's tabulated quadrupole moment Q (Stone, IAEA, INDC(NDS)-0833, 2021). A site's number counts its element's sites in the structure's order.", "Spin–orbit coupling is left out, which can move the gradients at and beside Pt. In our tests it moved some heavy elements' by next to nothing, and Bi's in Bi₂Se₃ by over half.", "We haven't compared a gradient at Pt with measurement, so the known error doesn't cover it."], "caution": "Some of these results are doubtful; see the notes after them.", "values": {"sites": {"Pt": {"Vzz_1e21_V_per_m2": 8.54, "asymmetry": 0.53, "Vzz_axis": "at 52° to its shortest bond (to Zn)"}, "Ag": {"Vzz_1e21_V_per_m2": 4.12, "asymmetry": 0.4}, "Zn1": {"Vzz_1e21_V_per_m2": -2.68, "asymmetry": 0.41, "isotope": "67Zn", "quadrupole_coupling_size_MHz": 7.9, "highest_NQR_line_MHz": 2.3}, "Zn2": {"Vzz_1e21_V_per_m2": -2.83, "asymmetry": 0.34, "isotope": "67Zn", "quadrupole_coupling_size_MHz": 8.36, "highest_NQR_line_MHz": 2.45}}}, "structure": {"cell": {"a": 9.168, "b": 2.865, "c": 7.237, "beta": 113.24}, "sites": [["Pt", "2a", 0, 0, 0], ["Ag", "2c", 0, 0, 0.5], ["Zn", "4i", 0.329, 0, 0.6732], ["Zn", "4i", 0.3348, 0, 0.1584]], "relaxed_in": "r²SCAN", "starting_structure": "a calculated one from the Alexandria database"}, "ground_state": {"method": "r²SCAN", "program": "dft", "energy_above_hull_meV_per_atom": 75, "magnetic_order": "none"}, "notes_on_the_results": {"notes": ["By Löwdin's projections in the DFT code, Pt's d orbitals hold 9.34 electrons, and dxy + dx²−y² − (dxz + dyz)/2 − dz² is −0.06, with z along the axis of Vzz. These counts move charge from anions to cations, so they compare only between sites with like neighbours, and to about 0.03 electron. A positive imbalance makes Vzz more positive, but uneven p orbitals, which aren't counted, often outweigh it.", "The gradient at Pt is what is left of large parts that cancel.", "At Ag, Zn1 and Zn2, a coarser mesh of k-points may change the gradient by up to a quarter, or by 0.04 × 10²¹ V/m² where it is small."]}, "run_times": {"this_property": ["r²SCAN single point with electric field gradients (6 atoms, 4,500 k-points): 2.2 min on 4 vCPUs (Intel Xeon).", "r²SCAN single point with electric field gradients on a coarser k-mesh as a check (6 atoms, 2,100 k-points): 26 s on 4 vCPUs (Intel Xeon).", "r²SCAN single point (6 atoms, 972 k-points): 20 s on 4 vCPUs (AMD EPYC).", "Together these used 12 vCPU-minutes."]}}